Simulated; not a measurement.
{"material": "amorphous SiO₂/largely crystalline HfO₂ with an oxide layer of 50% Ge and 50% Ho", "family": "dipole layers between amorphous silica and largely crystalline hafnia", "design": {"dopant": "Ho", "codopant": "Ge", "share": 50}, "added_cations_1e14_per_cm2": {"Ge": 3.63, "Ho": 3.63}, "method": "Learned potentials made this structure. NEP89 quenched the two films, and PET-MAD relaxed them, and then, with every mass set to 25 u, melted the middle of the stack at 5000 K, held it at 3200 K for 4.5 ps, cooled it to 1400 K in 9 ps and then to 100 K, and relaxed it. r²SCAN in our DFT code at 500 eV (PAW, Γ point, dipole correction) then relaxed it for up to 12 steps, towards 0.12 eV/Å. Atoms tagged 0 stayed where the potentials put them, and those tagged 2 moved as one body. The undoped stacks' and crystalline oxides' values were calculated beforehand in our DFT code, with the same PAW files. A threshold shift is the vacuum step of a blank, which is the same stack with a layer of HfO₂, less this stack's. The learned potential is poor for open 4f shells, so it melted Y in place of Ho, and only the DFT relaxation tells the two apart. There Ho is trivalent, with its 4f electrons held in the core, so their levels are left out of the gap.", "check_against_measurements": "This method missed its check: for six elements, differences between mean shifts were 0.32 V off, where 0.25 was allowed and predicting no change gives 0.44. That supports a large change's direction, and not its size. The other quantities are unchecked. No measured shift was compared for Ge. No measured shift was compared for Ho.", "limits": "There is no silicon channel, gate metal or fixed charge, and the layer was put at the interface by hand. The potentials have no explicit long-range electrostatics. PET-MAD's energies favour large dipoles more than r²SCAN's do, so it probably exaggerates differences between layers. The slab's free faces can set its gap. The melt's height is fixed by an assumed volume for each oxide, which the added thickness mostly repeats.", "note": "This is one small glass. Its step scatters from glass to glass by 0.6 to 1.2 V, depending on the layer, so only the mean of many is a prediction. A state's shares are as our DFT code divides it among the atoms, and another division would give other shares.", "caution": "Some of these results are doubtful; see the notes after them.", "zero_of_the_shifts": "The blank only adds HfO₂ to HfO₂, which should shift nothing, yet its vacuum step lies 0.26 ± 0.05 V from that of the stack with no layer, for an unknown cause. So the zero of these shifts is unsure by about that much, and those from the blank were mostly more negative than the measured ones. This layer's mean shift is negative from the blank and positive from the stack with no layer, so the calculation doesn't show which way it moves a threshold.", "threshold_shift_of_all_cells_V": {"mean": -0.225, "standard_error": 0.069, "cells": 126, "mean_from_the_stack_with_no_layer": 0.033}, "r2SCAN": {"vacuum_step_hafnia_less_silica_eV": -0.825, "slab_gap_eV": 3.826, "highest_filled_state_shares": {"O": 0.95, "Si": 0.0, "Hf": 0.05, "Ho": 0.0, "Ge": 0.0}, "lowest_empty_state_shares": {"O": 0.59, "Si": 0.02, "Hf": 0.17, "Ho": 0.03, "Ge": 0.2}, "threshold_shift_V": -0.801, "largest_force_left_eV_per_angstrom": 0.068, "dopants": {"Ge": {"effective_coordination_number": 4.33, "oxygen_bond_angstrom": 1.794, "share_of_its_oxygens_on_Si": 0.07, "share_of_its_oxygens_on_Hf": 0.73}, "Ho": {"effective_coordination_number": 5.85, "oxygen_bond_angstrom": 2.292, "share_of_its_oxygens_on_Si": 0.32, "share_of_its_oxygens_on_Hf": 0.64}}, "Si_O_Si_bridges": 44, "oxygens_on_one_Si": 8, "O_O_bonds": 0}, "structure_from_the_learned_potentials": {"cell_angstrom": [10.5, 10.5, 29.0], "elements": "O Si O O O O O O O O O O O Si Si Si O O Si Si O O O O Si Si O Si Si O Si O Si O O O O Si O Si Si O O O Si O O O O O Si O O O O O O O Si O Si O Si O O Si Si Si Si O O O O Hf O O O Hf O O O Hf O O Hf O O Hf Hf O O Hf O O O O Hf O O O O Hf Hf O Hf O Hf Hf O Hf O O O Hf O O Hf O O Hf O O O Hf Hf O Hf O O O O Hf Hf O O Hf O O O O O Hf O O O Ho O O Ge O O Ho Ge O O Ge O Ho O O O O O Ho Ge O", "tags": "1001100011101111001100100000111001101100011111010110100111100001110011001211212221112211222111111221212222212112122211212211211122122112211122211111111111111111111111", "positions_angstrom": [[7.849, 9.303, 12.036], [8.002, 7.991, 5.967], [7.133, 3.147, 7.338], [7.71, 6.675, 9.464], [2.749, 4.448, 10.506], [8.863, 3.274, 5.43], [6.727, 7.056, 5.58], [1.797, 2.548, 8.417], [10.289, 10.053, 19.395], [3.999, 2.669, 12.994], [3.242, 6.942, 10.849], [3.029, 1.208, 6.503], [10.352, 1.611, 13.008], [6.36, 9.67, 11.582], [1.318, 4.359, 11.234], [2.486, 2.157, 13.06], [7.755, 9.486, 5.305], [6.931, 1.698, 5.081], [5.172, 3.782, 12.825], [3.656, 8.243, 11.714], [6.109, 5.636, 7.713], [7.339, 0.576, 7.442], [0.275, 3.649, 10.215], [2.779, 5.827, 8.319], [5.842, 5.8, 6.126], [6.678, 1.872, 8.208], [9.803, 2.257, 7.886], [6.895, 0.259, 5.883], [4.776, 9.142, 9.38], [3.268, 6.218, 15.308], [10.137, 5.931, 12.95], [10.271, 7.116, 8.098], [10.006, 3.238, 6.567], [0.018, 9.68, 12.018], [5.816, 3.342, 11.416], [5.298, 10.439, 5.885], [5.117, 5.407, 9.951], [6.709, 2.019, 11.266], [10.113, 4.796, 7.013], [2.876, 5.554, 6.719], [8.895, 7.682, 8.757], [7.084, 1.879, 9.718], [8.106, 2.215, 11.949], [6.187, 9.687, 9.964], [9.298, 8.683, 11.645], [2.095, 0.925, 12.1], [8.03, 8.326, 7.552], [1.639, 3.54, 12.651], [1.516, 6.285, 6.134], [5.339, 8.458, 12.154], [0.47, 0.72, 11.814], [4.183, 9.732, 8.051], [5.989, 0.701, 11.962], [0.881, 2.665, 5.918], [4.234, 6.1, 5.995], [9.367, 8.538, 10.029], [3.069, 8.17, 13.208], [3.638, 9.378, 10.546], [3.508, 5.702, 9.825], [3.01, 3.944, 6.526], [10.464, 6.344, 6.674], [6.355, 4.455, 5.311], [4.367, 0.51, 7.088], [9.444, 7.346, 12.545], [0.218, 1.113, 10.229], [6.145, 6.359, 9.114], [2.219, 2.569, 6.837], [7.271, 3.165, 5.725], [0.36, 2.364, 9.188], [5.171, 7.645, 8.983], [9.401, 7.14, 5.668], [5.075, 1.674, 7.991], [10.327, 5.17, 18.588], [9.153, 10.127, 23.491], [6.525, 3.203, 16.514], [1.379, 10.096, 15.374], [5.653, 8.664, 22.098], [9.134, 1.109, 19.822], [2.153, 0.887, 21.911], [2.154, 3.412, 22.099], [7.403, 0.921, 23.867], [4.014, 8.371, 18.299], [0.48, 2.057, 20.131], [2.118, 8.524, 18.928], [7.402, 7.545, 22.387], [3.901, 6.172, 23.858], [8.764, 4.068, 15.303], [3.781, 3.048, 18.569], [2.153, 10.129, 23.492], [3.904, 8.979, 23.918], [9.151, 0.881, 21.908], [5.806, 0.66, 19.874], [3.494, 9.183, 16.498], [7.359, 2.084, 20.293], [3.492, 3.816, 16.524], [7.042, 4.647, 20.073], [8.849, 2.723, 13.636], [3.903, 0.921, 23.862], [2.153, 8.662, 22.1], [5.927, 7.412, 17.932], [5.654, 6.138, 21.906], [7.177, 3.427, 18.604], [3.903, 2.296, 22.392], [9.153, 3.407, 22.102], [5.653, 4.881, 23.488], [7.4, 3.731, 23.917], [3.901, 7.548, 22.389], [9.802, 5.582, 16.559], [7.402, 8.979, 23.914], [1.444, 6.522, 18.913], [5.087, 4.715, 18.373], [0.404, 3.728, 23.917], [8.58, 8.102, 17.554], [5.654, 10.13, 23.491], [9.154, 8.658, 22.099], [0.4, 6.169, 23.867], [8.986, 8.449, 19.453], [4.249, 7.33, 20.174], [9.156, 6.131, 21.906], [2.844, 0.629, 16.055], [2.147, 6.136, 21.908], [3.904, 3.731, 23.917], [9.078, 2.523, 18.355], [0.558, 3.339, 18.42], [0.402, 7.542, 22.392], [8.059, 6.476, 15.558], [5.928, 6.232, 19.773], [7.418, 7.492, 20.27], [0.404, 8.978, 23.919], [7.402, 6.172, 23.859], [3.885, 2.04, 20.281], [2.152, 4.88, 23.49], [7.402, 2.294, 22.393], [0.106, 7.43, 20.144], [4.77, 1.128, 15.526], [0.403, 2.293, 22.391], [5.653, 3.413, 22.097], [0.732, 6.96, 17.03], [2.312, 1.618, 17.863], [4.249, 10.094, 19.292], [5.656, 0.887, 21.91], [9.153, 4.879, 23.491], [0.401, 0.919, 23.863], [5.676, 5.656, 15.776], [7.933, 5.054, 17.534], [2.007, 0.129, 19.776], [7.76, 1.366, 14.775], [0.821, 5.779, 11.808], [7.153, 7.698, 16.593], [7.606, 10.15, 19.537], [4.77, 5.297, 13.011], [4.999, 7.15, 14.129], [4.205, 5.406, 16.783], [6.237, 8.467, 15.381], [0.365, 6.067, 14.468], [6.221, 1.984, 15.225], [2.228, 4.309, 19.056], [1.796, 8.047, 15.302], [3.273, 6.496, 17.814], [0.594, 3.957, 16.46], [9.281, 4.595, 12.858], [5.62, 1.994, 18.414], [2.207, 2.082, 14.653], [2.025, 4.38, 14.894], [7.232, 4.752, 15.867], [6.278, 3.38, 14.006]]}, "structure_after_r2SCAN": {"cell_angstrom": [10.5, 10.5, 29.0], "elements": "O Si O O O O O O O O O O O Si Si Si O O Si Si O O O O Si Si O Si Si O Si O Si O O O O Si O Si Si O O O Si O O O O O Si O O O O O O O Si O Si O Si O O Si Si Si Si O O O O Hf O O O Hf O O O Hf O O Hf O O Hf Hf O O Hf O O O O Hf O O O O Hf Hf O Hf O Hf Hf O Hf O O O Hf O O Hf O O Hf O O O Hf Hf O Hf O O O O Hf Hf O O Hf O O O O O Hf O O O Ho O O Ge O O Ho Ge O O Ge O Ho O O O O O Ho Ge O", "tags": "1001100011101111001100100000111001101100011111010110100111100001110011001211212221112211222111111221212222212112122211212211211122122112211122211111111111111111111111", "positions_angstrom": [[7.923, 9.46, 11.987], [8.002, 7.991, 5.967], [7.133, 3.147, 7.338], [7.727, 6.665, 9.458], [2.708, 4.496, 10.538], [8.863, 3.274, 5.43], [6.727, 7.056, 5.58], [1.797, 2.548, 8.417], [10.358, 10.12, 19.321], [3.792, 3.246, 13.175], [3.28, 6.972, 10.844], [3.029, 1.208, 6.503], [10.313, 1.6, 12.942], [6.404, 9.75, 11.572], [1.233, 4.448, 11.188], [2.432, 2.356, 13.045], [7.755, 9.486, 5.305], [6.931, 1.698, 5.081], [5.187, 4.03, 12.8], [3.725, 8.263, 11.709], [6.109, 5.636, 7.713], [7.339, 0.576, 7.442], [0.231, 3.719, 10.141], [2.779, 5.827, 8.319], [5.842, 5.8, 6.126], [6.678, 1.872, 8.208], [9.803, 2.257, 7.886], [6.895, 0.259, 5.883], [4.805, 9.172, 9.382], [3.334, 6.252, 15.201], [10.133, 6.039, 12.906], [10.271, 7.116, 8.098], [10.006, 3.238, 6.567], [0.137, 9.706, 11.942], [5.595, 3.315, 11.413], [5.298, 10.439, 5.885], [5.107, 5.41, 9.926], [6.64, 2.11, 11.272], [10.113, 4.796, 7.013], [2.876, 5.554, 6.719], [8.895, 7.682, 8.757], [7.036, 1.926, 9.73], [8.024, 2.468, 11.918], [6.199, 9.764, 9.957], [9.348, 8.772, 11.614], [2.16, 1.105, 12.063], [8.03, 8.326, 7.552], [1.438, 3.631, 12.625], [1.516, 6.285, 6.134], [5.404, 8.532, 12.15], [0.539, 0.767, 11.782], [4.183, 9.732, 8.051], [6.002, 0.765, 11.99], [0.881, 2.665, 5.918], [4.234, 6.1, 5.995], [9.369, 8.57, 10.005], [3.134, 8.223, 13.2], [3.668, 9.403, 10.549], [3.502, 5.716, 9.828], [3.01, 3.944, 6.526], [10.464, 6.344, 6.674], [6.355, 4.455, 5.311], [4.367, 0.51, 7.088], [9.428, 7.459, 12.548], [0.255, 1.16, 10.212], [6.156, 6.363, 9.115], [2.219, 2.569, 6.837], [7.271, 3.165, 5.725], [0.356, 2.401, 9.171], [5.226, 7.679, 8.999], [9.401, 7.14, 5.668], [5.075, 1.674, 7.991], [10.348, 5.274, 18.545], [9.197, 10.182, 23.395], [6.551, 3.266, 16.428], [1.42, 10.114, 15.252], [5.697, 8.718, 22.002], [9.191, 1.17, 19.726], [2.197, 0.941, 21.815], [2.198, 3.466, 22.004], [7.448, 0.975, 23.771], [4.066, 8.444, 18.206], [0.529, 2.126, 20.039], [2.173, 8.609, 18.821], [7.446, 7.599, 22.292], [3.946, 6.226, 23.763], [8.822, 4.122, 15.254], [3.811, 3.081, 18.474], [2.198, 10.183, 23.397], [3.948, 9.034, 23.823], [9.195, 0.935, 21.812], [5.867, 0.712, 19.785], [3.565, 9.2, 16.362], [7.404, 2.136, 20.195], [3.518, 3.868, 16.44], [7.074, 4.697, 19.995], [8.897, 2.822, 13.574], [3.948, 0.976, 23.767], [2.198, 8.716, 22.004], [5.99, 7.486, 17.861], [5.698, 6.192, 21.81], [7.206, 3.488, 18.523], [3.947, 2.351, 22.296], [9.197, 3.461, 22.007], [5.698, 4.935, 23.392], [7.444, 3.785, 23.822], [3.946, 7.602, 22.294], [9.826, 5.697, 16.515], [7.446, 9.033, 23.819], [1.525, 6.602, 18.841], [5.119, 4.763, 18.291], [0.449, 3.782, 23.822], [8.696, 8.045, 17.516], [5.698, 10.184, 23.395], [9.199, 8.712, 22.004], [0.445, 6.224, 23.772], [9.054, 8.507, 19.411], [4.27, 7.37, 20.066], [9.201, 6.185, 21.811], [2.866, 0.651, 15.938], [2.192, 6.19, 21.813], [3.948, 3.785, 23.822], [9.116, 2.6, 18.271], [0.56, 3.461, 18.365], [0.447, 7.596, 22.297], [8.105, 6.535, 15.472], [5.975, 6.289, 19.692], [7.461, 7.552, 20.183], [0.448, 9.032, 23.823], [7.447, 6.226, 23.763], [3.914, 2.085, 20.187], [2.197, 4.934, 23.395], [7.446, 2.348, 22.297], [0.181, 7.501, 20.067], [4.768, 1.205, 15.323], [0.448, 2.347, 22.296], [5.697, 3.468, 22.001], [0.811, 7.019, 16.949], [2.41, 1.604, 17.764], [4.311, 10.147, 19.207], [5.7, 0.942, 21.815], [9.198, 4.933, 23.396], [0.445, 0.973, 23.767], [5.73, 5.746, 15.729], [7.952, 5.12, 17.461], [2.069, 0.218, 19.683], [7.758, 1.479, 14.642], [0.753, 5.895, 11.697], [7.236, 7.749, 16.549], [7.667, 10.206, 19.44], [5.109, 5.603, 12.865], [5.072, 7.312, 14.157], [4.256, 5.447, 16.704], [6.368, 8.602, 15.359], [0.423, 6.151, 14.387], [6.222, 2.084, 15.115], [2.272, 4.366, 18.964], [1.858, 8.072, 15.237], [3.331, 6.563, 17.71], [0.635, 4.07, 16.418], [9.249, 4.726, 12.818], [5.654, 2.043, 18.325], [2.14, 2.148, 14.617], [2.056, 4.464, 14.855], [7.277, 4.812, 15.786], [6.258, 3.526, 13.96]]}, "notes_on_the_results": {"known_limit": "Where our DFT code holds a lanthanide's 4f shell in the core, it uses pslibrary's PAW files with an added f projector. That projector was set by agreement with VASP, so a repeat in VASP isn't wholly independent. "}, "run_times": ["melt and quench of 2 cells with the learned potential PET-MAD, 64 runs (166 atoms): 2,345 to 5,804 s each on 4 vCPUs (AMD EPYC, Intel Xeon).", "r²SCAN relaxation in our DFT code, 127 runs (166 atoms): 104 to 1,293 s each on 16 vCPUs (AMD EPYC, Intel Xeon).", "HSE06 single point in our DFT code, 4 runs (166 atoms): 643 to 992 s each on 16 vCPUs (AMD EPYC)."]}